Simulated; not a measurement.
{"formula": "Fe2OF3", "space_group": "Amm2", "property": "magnetocrystalline anisotropy and orbital moments", "method": {"name": "r²SCAN with spin–orbit coupling, by second variation with a local stand-in for r²SCAN's exchange–correlation kernel in the spins' response", "program": "dft", "known_error": "On insulators with first-row d³ or high-spin d⁵ ions in our tests, it missed the measured anisotropy by up to 0.35 meV per magnetic atom."}, "notes": ["These values belong to the calculated collinear order, which may well not be the real one, and another order would have others.", "The finest k-mesh has 4,096 points, with 51 empty bands and a smearing of 0.1 eV.", "The remaining notes are on the crystal's structure and ground state.", "In our tests on five chlorides and bromides, the gap in r²SCAN with a U was up to 1.5 eV too narrow. We have tested no fluoride, whose gap may be several eV too narrow.", "r²SCAN+U can choose the wrong magnetic order, or give one to a crystal that really has none."], "caution": "Some of these results are doubtful; see the notes after them.", "structure": {"cell": {"a": 3.099, "b": 6.84, "c": 6.568}, "sites": [["Fe", "2a", 0, 0, 0], ["Fe", "2b", 0.5, 0, 0.4594], ["O", "2a", 0, 0, 0.2927], ["F", "2a", 0, 0, 0.6869], ["F", "4e", 0.5, 0.2115, 0.9887]], "relaxed_in": "r²SCAN+U (U = 2.5 eV on Fe)", "starting_structure": "a calculated one from the Alexandria database"}, "values": {"anisotropy_constant_MJ_per_m3": null}, "ground_state": {"method": "r²SCAN+U", "program": "dft", "energy_above_hull_meV_per_atom": 29, "magnetic_order": "ferrimagnetic"}, "notes_on_the_results": {"notes": ["None of the figures below is given as a value, since r²SCAN loses the gap that the crystal has in its ground state.", "Spin–orbit coupling is added to the collinear state by second variation. In r²SCAN the spin moments within atomic spheres are Fe1 −3.42, Fe2 3.73, O 0.20, F1 0.03 μB. This calculation leaves out the U, so its moments and gap differ from the ground state's. The net spin moment gives μ₀M = 0.10 T.", "The easiest direction comes out as a. Spins along b cost 0.156 meV per magnetic atom more, and along c, the hardest, 0.218. The barrier between the first two is K = 0.72 MJ/m³, to within about 0.15 from the k-points and their smearing.", "Orbital moments within atomic spheres, in second variation, with the spins along a and then along b, and positive where parallel to the atom's spin: Fe1 0.031 and 0.030; Fe2 0.077 and 0.062 μB.", "In the calculated order, spins are parallel out to 3.10 Å, and opposed in all of the Fe1–Fe2 pairs at 3.39 Å and in all at 3.76 Å. An element's sites are numbered as they come in the structure. The real crystal's pattern can be another.", "The remaining notes are on the crystal's structure and ground state.", "In rougher runs, whose k-points may differ, another magnetic order has nearly the lowest one's energy, and a gap in r²SCAN+U that is about 0.5 eV wider."]}, "run_times": {"this_property": ["r²SCAN single point with force-theorem magnetic anisotropy, 2 runs (6 atoms, spin-polarised): 39 s (216 k-points) and 73 s (512 k-points) on 4 vCPUs (AMD EPYC).", "r²SCAN single point with force-theorem magnetic anisotropy (6 atoms, 512 k-points, 4,096-point k-mesh for the non-self-consistent bands, spin-polarised): 83 s on 16 vCPUs (AMD EPYC).", "pymatgen, Ewald sums of magnetic dipoles: 1 s on 4 vCPUs (AMD EPYC).", "Together these used 30 vCPU-minutes."]}}